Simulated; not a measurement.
{"formula": "C5H8N2O", "space_group": "P-1", "property": "orbital make-up of the electronic states", "method": {"name": "r²SCAN+rVV10, with Löwdin's projections of the states", "program": "our DFT code", "known_error": "In our tests on 61 crystals, our DFT code and VASP agreed within 0.05 eV on a centre and 1 point on a share nine times in ten, but another choice of orbitals often changes a share by 10 to 60% of itself, and typically moves a centre by 0.1 eV, or by 0.3 for an early metal's d and 0.7 for a metal's p."}, "notes": ["Our DFT code projects the states on free atoms' orbitals, made orthogonal by Löwdin's method, and our own script averages over energy, so counts and shares are approximate.", "A shell's centre is the mean energy of the middle 80% of its filled states, over all its element's atoms, and its marks are the means around their 10% and 90% points. Its count includes its share of the bonds, so a formally empty shell has one too.", "Energies are from the valence-band top, and states are counted down to −12 eV. A shell may have gaps between its marks, so its centre is a mean and needn't be a level. Weight in a distant band can pull a mark far out, and the centre too.", "The shares of the highest filled and the lowest empty state are means over any states that are degenerate with them. Those within 0.3 eV can differ, since a flatter band nearby can outweigh that state.", "The rest of the states lies in shells that aren't named, such as most elements' outer s, or in no orbital, as between the atoms.", "The remaining notes are on the crystal's structure and ground state.", "In a crystal of molecules, the gap in r²SCAN+rVV10 was typically 35 to 45% narrower than by G₀W₀ in our tests."], "caution": "Some of these results are doubtful; see the notes after them.", "structure": {"cell": {"a": 5.517, "b": 6.181, "c": 8.74, "alpha": 97.8, "beta": 97.85, "gamma": 109.17}, "sites": [["C", "2i", 0.0699, 0.0536, 0.3081], ["C", "2i", 0.1255, 0.8327, 0.2432], ["C", "2i", 0.1346, 0.3385, 0.8608], ["C", "2i", 0.2106, 0.7337, 0.3736], ["C", "2i", 0.3403, 0.8954, 0.1456], ["H", "2i", 0.0191, 0.1302, 0.2087], ["H", "2i", 0.0908, 0.9887, 0.6282], ["H", "2i", 0.2444, 0.1808, 0.3864], ["H", "2i", 0.2584, 0.5057, 0.6797], ["H", "2i", 0.2732, 0.9699, 0.0496], ["H", "2i", 0.3809, 0.7419, 0.0978], ["H", "2i", 0.4826, 0.5789, 0.8578], ["H", "2i", 0.5181, 1.025, 0.219], ["O", "2i", 0.1866, 0.3185, 0.9988], ["N", "2i", 0.2796, 0.6578, 0.4778], ["N", "2i", 0.2994, 0.488, 0.7931]], "relaxed_in": "r²SCAN+rVV10", "starting_structure": "a measured one from the Crystallography Open Database"}, "values": {"filled_shells": {"C 2p": {"electrons_per_atom": 2.7, "centre_eV": -4.37, "lower_mark_eV": -9.2, "upper_mark_eV": -2.1}, "H 1s": {"electrons_per_atom": 0.7, "centre_eV": -5.49, "lower_mark_eV": -11.3, "upper_mark_eV": -2.6}, "O 2p": {"electrons_per_atom": 4.7, "centre_eV": -2.42, "lower_mark_eV": -6.1, "upper_mark_eV": -0.1}, "N 2p": {"electrons_per_atom": 3.8, "centre_eV": -3.79, "lower_mark_eV": -8.4, "upper_mark_eV": -0.6}}, "shares_within_0.3_eV_of_the_valence_band_top_percent": {"O 2p": 69, "C 2p": 15, "N 2p": 11, "H 1s": 2, "the rest": 3}, "shares_within_0.3_eV_of_the_conduction_band_bottom_percent": {"C 2p": 51, "N 2p": 22, "O 2p": 12, "H 1s": 4, "the rest": 11}, "shares_of_the_highest_filled_state_percent": {"O 2p": 68, "C 2p": 15, "N 2p": 11, "H 1s": 2, "the rest": 3}, "shares_of_the_lowest_empty_state_percent": {"C 2p": 51, "N 2p": 25, "O 2p": 10, "H 1s": 4, "the rest": 11}}, "ground_state": {"method": "r²SCAN+rVV10", "program": "our DFT code", "energy_above_hull_meV_per_atom": 154, "magnetic_order": "none"}, "notes_on_the_results": {"notes": ["What a shell has below the lowest energy that is counted, as in the 2s bands of N, O and F, is left out, so its count can be short. That limit may run through a band here, so the marks and centres of H 1s may depend on it.", "The remaining notes are on the crystal's structure and ground state.", "Its volume ends 12% smaller and its cell's a ends 6% shorter than in the measured structure from which it began. The calculation leaves out thermal and zero-point expansion.", "Learned potentials relaxed some other structures of this formula and put them higher, and DFT didn't calculate them, so one may still be lower."]}, "run_times": {"this_property": ["Our DFT code, r²SCAN+rVV10 single point with density of states (32 atoms, 75 k-points, 770-point k-mesh for the density of states): 49 s on 16 vCPUs (AMD EPYC)."]}}